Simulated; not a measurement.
{"formula": "Li3N", "space_group": "P6/mmm", "property": "relaxed structure and ground state", "method": {"name": "PBE", "program": "dft", "in_general": "The crystal is relaxed with density functional theory in a plane-wave PAW code, using PBE, a GGA functional, with spin. DFT starts from a learned potential's guess (PET-MAD or PET-OMat) where that lies near the starting structure, and from the starting structure too where the guess goes far. A few collinear magnetic orders are tried wherever a moment survives, and the relaxation keeps the starting symmetry unless such an order lowers it. All this is at 0 K, for perfectly ordered crystals, without zero-point energy, spin–orbit coupling, a Hubbard U or long-range dispersion forces."}, "structure": {"cell": {"a": 3.634, "c": 3.864}, "sites": [["Li", "1a", 0, 0, 0], ["Li", "2d", "1/3", "2/3", 0.5], ["N", "1b", 0, 0, 0.5]], "relaxed_in": "PBE", "starting_structure": "a measured one from the Crystallography Open Database", "before_relaxation": {"space_group": "P6/mmm", "cell": {"a": 3.677, "c": 3.88}, "sites": [["Li", "1a", 0, 0, 0], ["Li", "2d", "1/3", "2/3", 0.5], ["N", "1b", 0, 0, 0.5]]}}, "values": {"volume_Å3_per_atom": 11.05, "density_g_per_cm3": 1.31, "formation_energy_eV_per_atom": -0.378, "band_gap_eV": 1.06, "least_direct_gap_eV": 1.27, "magnetic_order": "none"}, "measured": ["Measured at an unlisted temperature: a = 3.677 Å and c = 3.880 Å (Cabana et al., Inorganic Chemistry, 2004; COD 4311893). The relaxed volume is 2.7% smaller."], "notes_on_the_results": {"notes": ["Relaxed Li₃N: space group P6/mmm, 4 atoms in the primitive cell, 11.05 Å³ per atom, 1.31 g/cm³", "Neighbours: Li1 has 2 N at 1.93 Å (180° apart). Li2 has 3 Li at 2.10 Å and 3 N at 2.10 Å. N has 8 Li (2 at 1.93 and 6 at 2.10 Å) [NLi₈ hexagonal bipyramid].", "Formation energy: −0.378 eV per atom, from bcc Li (space group Im-3m) and N₂ molecules.", "Magnetism: no moments survive from a start with parallel spins.", "Band gap (PBE): 1.06 eV, indirect, from A to Γ. The least direct gap is 1.27 eV, at Γ."]}, "run_times": {"this_calculation": ["PBE single point, 2 runs (4 atoms): 1 s (10×10×10 k-mesh) and 2 s (294 k-points, spin-polarised) on 4 vCPUs (Intel Xeon).", "PBE relaxation (4 atoms, 294 k-points, 4 steps): 1 s on 4 vCPUs (Intel Xeon).", "PBE single point with band energies, 2 runs (4 atoms, 294 k-points): 1 s (bands at 12 k-points) and 3 s (bands at 128 k-points) on 4 vCPUs (Intel Xeon).", "Together these used 32 vCPU-seconds."]}}